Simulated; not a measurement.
{"formula": "MgCd3", "space_group": "P6_3/mmc", "property": "electric field gradients and quadrupole couplings", "method": {"name": "r²SCAN", "program": "dft", "known_error": "In our tests on 74 crystals, 83 quadrupole couplings of various elements lay typically 10% from the measured ones, and within 25% four times in five, though small ones can be far off."}, "notes": ["The gradients are for atoms at rest. Vzz is the tensor's principal value of largest size. A coupling is the size of eQVzz/h, for the isotope's tabulated quadrupole moment Q (Stone, IAEA, INDC(NDS)-0833, 2021)."], "caution": "Some of these results are doubtful; see the notes after them.", "structure": {"cell": {"a": 6.308, "c": 4.879}, "sites": [["Mg", "2c", "1/3", "2/3", 0.25], ["Cd", "6h", 0.833, 0.666, 0.25]], "relaxed_in": "r²SCAN", "starting_structure": "a measured one from the Crystallography Open Database"}, "values": {"sites": {"Mg": {"Vzz_1e21_V_per_m2": -0.14, "asymmetry": 0.0, "Vzz_axis": "along c", "isotope": "25Mg", "quadrupole_coupling_size_MHz": 0.679, "highest_NQR_line_MHz": 0.204}, "Cd": {"Vzz_1e21_V_per_m2": 2.33, "asymmetry": 0.7}}}, "ground_state": {"method": "r²SCAN", "program": "dft", "energy_above_hull_meV_per_atom": 0, "magnetic_order": "none"}, "notes_on_the_results": {"notes": ["At Mg, a coarser mesh of k-points changes the gradient by 20%.", "At Cd, a coarser mesh of k-points may change the gradient by up to a quarter, or by 0.04 × 10²¹ V/m² where it is small."]}, "run_times": {"this_property": ["r²SCAN single point with electric field gradients (8 atoms, 2,873 k-points): 9 s on 16 vCPUs (AMD EPYC).", "r²SCAN single point with electric field gradients (8 atoms, 1,300 k-points): 14 s on 4 vCPUs (AMD EPYC).", "Together these used 3.3 vCPU-minutes."]}}